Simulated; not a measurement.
{"formula": "Zr(SeO3)2", "space_group": "P-3m1", "property": "relaxed structure and formation energy", "method": {"name": "r²SCAN+rVV10", "program": "dft", "known_error": "On layered crystals in our tests, it missed measured formation enthalpies by 0.08 eV per atom and volumes by 1.9% on average. Its competing phases and elements may have used one too. Put on one zero, their energies agreed within 0.13 meV per atom in nine of ten, but about one magnetic run in fifty ended in another state."}, "notes": ["The hull is built from a list of measured and predicted phases of these elements, in the same method. Most of those were relaxed by a learned potential and then loosely by DFT, which in a few left the potential's cell as it was.", "In our tests the cohesive energies of 22 transition metals missed by 0.4 eV per atom on average, and a compound carries its elements' errors in proportion.", "The gap in r²SCAN+rVV10 is typically 20 to 30% too narrow, by our tests."], "values": {"formation_energy_eV_per_atom": -1.778, "energy_above_hull_meV_per_atom": 42, "cohesive_energy_eV_per_atom": 4.94, "band_gap_eV": 4.43, "gap_is_direct": false, "least_direct_gap_eV": 4.59, "density_g_per_cm3": 4.09, "volume_Å3_per_atom": 15.56, "magnetic_order": "none", "dimensions_of_bonding": 2, "is_polar": false, "nearest_neighbours_Å": {"Se–O": 1.69, "Zr–O": 2.07}, "neighbours": {"Zr": "6 O at 2.07 Å [ZrO₆ octahedron]", "Se": "3 O at 1.69 Å [SeO₃ trigonal pyramid]", "O": "1 Se at 1.69 Å and 1 Zr at 2.07 Å (Se–O–Zr 171°)"}, "lowest_mixture_of_other_formulas": [{"formula": "SeO2", "space_group": "P4_2/mbc", "share_of_atoms": 0.667, "formation_energy_eV_per_atom": -0.753, "structure_is_from": "the Materials Project"}, {"formula": "ZrO2", "space_group": "P2_1/c", "share_of_atoms": 0.333, "formation_energy_eV_per_atom": -3.802, "structure_is_from": "the Materials Project"}], "energy_above_that_mixture_meV_per_atom": -8}, "measured": ["Measured on Zr(SeO3)2 (phase not stated): density 4.3 g/cm³.", "Measured on Zr(SeO3)2 (phase not stated): formation enthalpy -1609.5 kJ/mol (298.15 K, HF solution calorimetry)."], "structure": {"cell": {"a": 5.553, "c": 5.243}, "sites": [["Zr", "1a", 0, 0, 0], ["Se", "2d", "1/3", "2/3", 0.3681], ["O", "6i", 0.176, 0.824, 0.2264]], "relaxed_in": "r²SCAN+rVV10", "before_relaxation": {"source": "a calculated one from the Alexandria database", "space_group": "P-3m1", "cell": {"a": 5.631, "c": 6.3}, "sites": [["Zr", "1a", 0, 0, 0], ["Se", "2d", "1/3", "2/3", 0.3092], ["O", "6i", 0.1744, 0.8256, 0.1942]]}}, "notes_on_the_results": {"notes": ["DFT reaches this structure both by itself and after a learned potential has taken the relaxation's first steps. No distortion of lower symmetry was looked for, except any that an order of spins or orbitals brings, so the crystal may be unstable against one.", "Through its 6 O, Zr shares corners with 6 Se. Through its 3 O, Se shares corners with 3 Zr.", "The strongest bonds, judged by their lengths, form layers, and the shortest contact between those is O–O at 3.33 Å.", "The formation energy is relative to ω-Zr (lower in r²SCAN+rVV10 than its usual form), trigonal Se and O₂ molecules.", "The crystal lies 42 meV per atom above another structure of this formula, one built by analogy with a form of TiSe₂O₆, in space group P2_1/c. That structure has a formation energy of −1.820 eV per atom and 15.4 Å³ per atom, and is listed with 18 atoms in its primitive cell. On its own mesh of k-points, that structure's gap is 4.2 eV in r²SCAN+rVV10.", "No moments survive from a start with parallel spins.", "The band gap is indirect, from A to Γ. The least direct gap lies at Γ."]}, "run_times": {"relaxation_and_ground_state": ["The learned potential PET-MAD, first guess at the structure, which DFT may not use (9 atoms): 12 s on 4 vCPUs (AMD EPYC).", "r²SCAN+rVV10 single point, 2 runs (9 atoms, 4×4×4 k-mesh, spin-polarised): 8 to 10 s each on 4 vCPUs (AMD EPYC).", "r²SCAN+rVV10 relaxation, 4 runs (9 atoms): from 7 s (48 k-points, 2 steps) to 13 s (48 k-points, 9 steps) on 4 vCPUs (AMD EPYC), summing to 40 s.", "r²SCAN+rVV10 relaxation (9 atoms, 336 k-points, 2 steps): 5 s on 16 vCPUs (AMD EPYC).", "r²SCAN+rVV10 single point with band energies, 2 runs (9 atoms, 80 k-points): 6 s (bands at 6 k-points) and 13 s (bands at 75 k-points) on 4 vCPUs (AMD EPYC).", "Together these used 7.3 vCPU-minutes."]}}